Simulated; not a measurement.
{"formula": "SrCaGa2", "space_group": "Cmcm", "property": "electric field gradients and quadrupole couplings", "method": {"name": "r²SCAN", "program": "dft", "known_error": "In our tests on 74 crystals, 83 quadrupole couplings of various elements lay typically 10% from the measured ones, and within 25% four times in five, though small ones can be far off."}, "notes": ["The gradients are for atoms at rest. Vzz is the tensor's principal value of largest size. A coupling is the size of eQVzz/h, for the isotope's tabulated quadrupole moment Q (Stone, IAEA, INDC(NDS)-0833, 2021)."], "caution": "Some of these results are doubtful; see the notes after them.", "values": {"sites": {"Sr": {"Vzz_1e21_V_per_m2": -3.55, "asymmetry": 0.47, "isotope": "87Sr", "quadrupole_coupling_size_MHz": 26.2, "highest_NQR_line_MHz": 4.28}, "Ca": {"Vzz_1e21_V_per_m2": 2.0, "asymmetry": 0.01, "isotope": "43Ca", "quadrupole_coupling_size_MHz": 1.97, "highest_NQR_line_MHz": 0.422}, "Ga": {"Vzz_1e21_V_per_m2": -3.68, "asymmetry": 0.37, "Vzz_axis": "along c (towards a neighbouring Ga)", "isotope": "69Ga", "quadrupole_coupling_size_MHz": 15.2, "highest_NQR_line_MHz": 7.77}}}, "structure": {"cell": {"a": 4.54, "b": 14.471, "c": 7.066}, "sites": [["Sr", "4c", 0, 0.2248, 0.25], ["Ca", "4c", 0, 0.9527, 0.25], ["Ga", "8f", 0, 0.4165, 0.5682]], "relaxed_in": "r²SCAN", "starting_structure": "a calculated one from the Alexandria database"}, "ground_state": {"method": "r²SCAN", "program": "dft", "energy_above_hull_meV_per_atom": 43, "magnetic_order": "none"}, "notes_on_the_results": {"notes": ["By Löwdin's projections, Ga's p orbital along the axis of Vzz holds 0.81 electrons, and the two across it 0.83 each on average. These counts move charge from anions to cations, so they compare only between sites with like neighbours, and to about 0.03 electron. In our tests an imbalance of under 0.2 electron followed the gradient poorly.", "At Sr and Ca, a coarser mesh of k-points may change the gradient by up to a quarter, or by 0.04 × 10²¹ V/m² where it is small.", "The remaining notes are on the crystal's structure and ground state.", "Another structure of this formula, one from Alexandria in space group Amm2, lies 18 meV per atom below the crystal."]}, "run_times": {"this_property": ["r²SCAN single point with electric field gradients, 2 runs (8 atoms): 13 s (900 k-points) and 17 s (1,728 k-points) on 16 vCPUs (AMD EPYC).", "r²SCAN single point (8 atoms, 384 k-points): 32 s on 4 vCPUs (AMD EPYC).", "Together these used 10 vCPU-minutes."]}}